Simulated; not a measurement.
{"formula": "ZrPd2Au2", "space_group": "C2/m", "property": "optical response and colour of a metal", "method": {"name": "r²SCAN", "program": "dft", "known_error": "In our tests on 21 metals, its reflectance near 633 nm missed the measured one by 4 percentage points in the median, but by 19 to 28 in copper, TiN and AuAl₂, and in an earlier test by 38 in VN."}, "notes": ["The spectrum is that of independent particles, without local fields or spin–orbit coupling. The free electrons' damping isn't calculated, but taken as 0.1 eV. The transitions between bands are smeared by 0.1 eV, and their lifetimes, which would smooth peaks and dips, are left out.", "A reflectance is a flat surface's at normal incidence, and the colour is that of its mirror reflection in daylight. They and ε are means over polarisations. The film is free-standing and has that mean ε, and the sunlight is AM1.5G. The sphere is far smaller than the wavelength, and a value for a range is a mean over photon energy. The dip is the lowest clear local minimum from 390 to 750 nm, and its place is only rough.", "r²SCAN puts the filled d bands of Au too high, so any transitions from them begin too low, in a true metal by some tenths of an eV.", "The lowest plasmon is taken as the first energy at which ε₁ rises through zero with an ε₂ under 2, or under 5 if that zero is sharp. The strongest peak of energy loss can lie far higher. Over 8 eV ε₁ often grazes zero, so the plasmon can be many eV wide, and another zero could have counted. Its energy hasn't been tested against measurement."], "values": {"unscreened_plasma_energy_of_free_electrons_eV": 4.04, "least_unscreened_plasma_energy_over_polarisations_eV": 3.57, "polarisation_of_plasmon_and_onset": "in the direction in which the crystal conducts best", "lowest_plasmon_eV": 11.05, "interband_onset_eV": null, "reflectance_percent": {"450 nm": 49, "550 nm": 54, "633 nm": 51, "650 nm": 50}, "permittivity_at_633_nm": {"ε1": 11, "ε2": 22}, "dip_in_reflectance": {"wavelength_nm": 390, "reflectance_percent": 47}, "interband_ε2": {"0.5 eV": 46, "0.75 eV": 34, "1 eV": 21, "1.25 eV": 14, "1.5 eV": 16, "2 eV": 22, "3 eV": 16, "5 eV": 8.1}, "colour_CIELAB": {"L*": 78, "a*": -4, "b*": 4, "C*": 6}, "sunlight_absorbed_by_an_opaque_piece_percent": 47, "daylight_through_a_10_nm_film_percent": 18, "width_of_hyperbolic_range_eV": 0.0, "absorption_of_a_small_sphere_in_water_um2_per_um3": {"400 to 700 nm": 11, "700 to 1350 nm": 5.8}, "mean_interband_ε2_from_800_to_2500_nm": 24}, "structure": {"cell": {"a": 9.246, "b": 3.977, "c": 9.214, "beta": 90.56}, "sites": [["Zr", "4i", 0.2456, 0, 0.2442], ["Pd", "4i", 0.3492, 0, 0.9478], ["Pd", "4i", 0.4498, 0, 0.653], ["Au", "4i", 0.052, 0, 0.8523], ["Au", "4i", 0.1489, 0, 0.5486]], "relaxed_in": "r²SCAN", "starting_structure": "a calculated one from the Open Quantum Materials Database"}, "ground_state": {"method": "r²SCAN", "program": "dft", "energy_above_hull_meV_per_atom": 0, "magnetic_order": "none"}, "notes_on_the_results": {"notes": ["The free electrons' plasma energy is 4.04 eV (4.5 along b, 4.0 at 12° from a and 3.6 at 12° from c). The plasmon is given for light polarised in the direction in which the crystal conducts best. That polarisation's ε₁ first rises through zero at 1.21 eV, but with an ε₂ of 14 that is too damped to count as a plasmon. The lowest zero that is sharp, or has little loss, is the plasmon at 11.05 eV.", "Up to 8 eV, the mean ε₂ of the transitions between bands has local peaks of 25 at 2.2 eV and 21 at 3.6 eV. For light polarised in the direction in which the crystal conducts best, the ε₂ of the transitions between bands is already over 1 at 0.3 eV, the lowest energy that is looked at, so no onset is given. A clear window, in which it stays under 1 just above the plasmon, is looked for only where the plasmon lies under 5 eV.", "Between 0.5 and 5 eV, a small sphere of it in water absorbs with its most prominent peak at 1.20 eV, where its cross-section for each volume is 7.5 μm² per μm³ and ε is −0.65 + 14i for the polarisation that absorbs most. By 5 eV that cross-section has risen further, to 65. The sphere's plasmon needs ε₁ near −3.5 and a small ε₂.", "From 3.56 eV to 3.69 eV, ε₁ is negative for one polarisation and positive for another, and that is the widest of several such stretches. But to count as hyperbolic it has to be larger in size than ε₂ in both, and no such range is 0.05 eV wide. Within that stretch it comes nearest at 3.65 eV, where ε is −1.1 + 20i at 40° from a and 1.3 + 21i along b."]}, "run_times": {"this_property": ["r²SCAN single point with independent-particle optics (10 atoms, 384 k-points, 192-point k-mesh for the optics, 169 bands, k·p interpolation between the k-points): 74 s on 16 vCPUs (Intel Xeon)."]}}